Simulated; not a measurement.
{"formula": "CrO(PO4)", "space_group": "Cc", "property": "Bader charges", "method": {"name": "r²SCAN+U (U = 1 eV on Cr), with Bader's analysis of the density", "program": "our DFT code", "known_error": "In our tests on over 100 crystals, our DFT code's and VASP's mean charges of an element differed by 0.01 e in the median, and by about 0.3 e at most, in perchlorates, where our DFT code's match a calculation with all the electrons."}, "notes": ["Sites are numbered by element in the order of the structure's list, and are given only where an element's atoms differ by 0.05 e or more.", "A Bader charge is not an oxidation state: in a salt it's usually smaller, and in an alloy it also counts how the atoms share the space.", "Our own script averages the atoms' charges, and gives any maximum of the density on a bond between two like atoms of a non-metal or metalloid to those atoms.", "The remaining notes are on the crystal's structure and ground state.", "In our tests on oxides, the gap in r²SCAN with a U missed measured ones by 0.5 eV on average, and was about as often too wide as too narrow.", "r²SCAN+U can choose the wrong magnetic order, or give one to a crystal that really has none."], "caution": "The crystal's structure or ground state is in some doubt; see the notes after the results.", "structure": {"cell": {"a": 7.088, "b": 6.885, "c": 7.765, "beta": 100.59}, "sites": [["Cr", "4a", 0, 0.2072, 0], ["P", "4a", 0.2094, 0.4602, 0.7235], ["O", "4a", 0.0266, 0.424, 0.1466], ["O", "4a", 0.1308, 0.0506, 0.097], ["O", "4a", 0.1658, 0.3313, 0.8702], ["O", "4a", 0.2708, 0.335, 0.5798], ["O", "4a", 0.3748, 0.3958, 0.2876]], "relaxed_in": "r²SCAN+U (U = 1 eV on Cr)", "starting_structure": "a calculated one from the Alexandria database"}, "values": {"mean_charges_e": {"Cr": 2.21, "P": 3.9, "O": -1.22}, "charges_of_unlike_sites_e": {"O1": -1.38, "O2": -0.51, "O3": -1.43, "O4": -1.39, "O5": -1.39}, "mean_basin_volumes_Å3": {"Cr": 7.3, "P": 2.8, "O": 15.6}}, "ground_state": {"method": "r²SCAN+U", "program": "our DFT code", "energy_above_hull_meV_per_atom": 42, "magnetic_order": "antiferromagnetic"}, "notes_on_the_results": {"notes": ["The basins leave out 5% of the cell, where the density is under 0.001 electrons per bohr³.", "The remaining notes are on the crystal's structure and ground state.", "Another structure of this formula, one from the Materials Project in space group P4/n, lies 15 meV per atom below the crystal."]}, "run_times": {"this_property": ["Our DFT code, r²SCAN+U single point with Bader charges (28 atoms, 120 k-points, spin-polarised): 46 s on 16 vCPUs (AMD EPYC)."]}}